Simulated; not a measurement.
{"formula": "CeV2F8", "space_group": "C2/m", "property": "magnetic ground state among collinear orders", "method": {"name": "r²SCAN+U (U = 1 eV on Ce and 1 eV on V)", "program": "dft", "known_error": "On oxides and halides with a U in our tests, it told rightly whether a magnet has a net moment or is an antiferromagnet in 158 of 184, missed measured ordered moments by 0.3 μB on average, and gave an order to 10 of 11 that really have none."}, "notes": ["The moments are spins alone, and a site's is that within a sphere whose radius is about 0.4 of its atom's shortest bond.", "The polarisation is averaged over about 0.1 eV.", "Moments that are too large can reverse the polarisation's sign, as they do in iron."], "caution": "Some of these results are doubtful; see the notes after them.", "values": {"magnetic_order": "ferrimagnetic", "kind_of_order_is_decided_in_this_method": false, "net_moment_μB_per_formula_unit": 0.99, "magnetisation_T": 0.078, "site_moments_μB": {"Ce": 0.94, "V": [1.87, -1.87]}, "spin_polarisation_at_fermi_level_percent": 2, "list_of_orders_from_another_structure_or_filling": [{"order": "spins opposed in all of the V–V pairs at 3.06 Å, none at 3.25 Å, all at 4.15 Å, half at 4.69 Å and none of the Ce–V pairs at 3.94 Å", "energy_meV_per_magnetic_atom": -90}, {"order": "spins opposed in all of the V–V pairs at 3.06 Å, none at 3.25 Å, all at 4.15 Å, none at 4.69 Å and half of the Ce–V pairs at 3.94 Å", "energy_meV_per_magnetic_atom": -89}, {"order": "spins opposed in all of the V–V pairs at 3.06 Å, none at 3.25 Å, all at 4.15 Å, half at 4.69 Å and all of the Ce–V pairs at 3.94 Å", "energy_meV_per_magnetic_atom": -88}, {"order": "parallel spins", "energy_meV_per_magnetic_atom": 0}, {"order": "the ground state's order (spins opposed in all of the V–V pairs at 3.06 Å, all at 3.25 Å, none at 4.15 Å, all at 4.69 Å and half of the Ce–V pairs at 3.94 Å)", "energy_meV_per_magnetic_atom": 21}]}, "structure": {"cell": {"a": 9.55, "b": 7.743, "c": 4.097, "beta": 100.84}, "sites": [["Ce", "2a", 0, 0, 0], ["V", "4i", 0.3735, 0, 0.7154], ["F", "4i", 0.1598, 0, 0.6439], ["F", "4i", 0.3998, 0, 0.2301], ["F", "8j", 0.1195, 0.2506, 0.2337]], "relaxed_in": "r²SCAN+U (U = 1 eV on Ce and 1 eV on V)", "starting_structure": "a calculated one from the Alexandria database"}, "ground_state": {"method": "r²SCAN+U", "program": "dft", "energy_above_hull_meV_per_atom": 119}, "notes_on_the_results": {"notes": ["By their coarse meshes of k-points, the list's energies can be several meV off.", "The runs in the list of orders had another structure, spin state or filling of the orbitals than the ground state, so their energies don't measure the coupling of its spins.", "The crystal's relaxation moved far from the starting structure.", "The magnetic order is undecided, since the lowest states are too close to rank with confidence. One of them has opposed spins and no net moment, and the values are for another. V spins are opposed in all of the V–V pairs at 3.03 Å and in all at 3.25 Å. The pairs of V spins that F bridges at over 140° are V–F–V at 4.10 Å (166°), all parallel.", "This is the lowest state found from 22 collinear starts. The list's distances and energies, per Ce or V atom, are from rougher runs with fewer k-points, on the structure to which parallel spins first relaxed. With the two compared states relaxed and with the full k-points, this state lies 4.8 meV per Ce or V atom below parallel spins. The order that is lowest in the list ends 2.2 meV per Ce or V atom above this one. The list leaves out further states, from −88 up.", "This order ends lower than in the list, after a relaxation that strains the crystal by up to 1.2%.", "Parallel spins gain 24 meV per Ce or V atom by a distortion that changes the crystal's symmetry, to which an opposed order led, and the comparison allows for that. Much of that gain may come from another filling of the f orbitals, and not from the atoms' moves.", "The list's differences are far larger than the final runs', so its states probably have other fillings of the orbitals, and those differences aren't couplings of the spins.", "The electrons with a U may settle in several states, and this is the lowest that a search found in this cell. The moment on Ce is the spin alone, without the orbital moment, which opposes the spin and is usually larger. A run that starts from free atoms' orbitals, with high parallel spins, ends instead in another metallic state. That lies 14 meV per atom above the lowest state that a search of the orbitals finds, with both on a starting guess that a learned potential had relaxed and DFT hadn't.", "The ground state's Fermi level lies about 0.2 eV below a gap of about 1.7 eV, with 1 hole between them for every 11 atoms. It isn't a half-metal: the minority spin has a gap of 0.59 eV, but the Fermi level lies 0.18 eV above it.", "The crystal comes out as a metal with its U, which suits insulators: a U favours moments, and an order of charges or orbitals that would open a gap can be missed."]}}